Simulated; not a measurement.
{"formula": "Cs6Br5", "space_group": "C2/m", "property": "refractive index and optical absorption", "method": {"name": "r²SCAN+rVV10 by independent particles, moved to HSE06's gap, without excitons, local fields, phonons or spin–orbit coupling", "program": "dft", "known_error": "We have no test on magnets, and in our tests on 54 other crystals with direct gaps over 1.2 eV, it missed the refractive index measured below the gap by 3% on average."}, "notes": ["In a magnet one shift for all transitions is crude, and those within an ion's own shell, which colour many such crystals, are missing.", "The onsets share the error of HSE06's gap. We have no test on such magnets, and in our tests on 44 magnetic insulators of 3d metals HSE06 missed the measured gap by 0.7 eV on average.", "The remaining notes are on the crystal's structure and ground state.", "r²SCAN+rVV10 can choose the wrong magnetic order, or give one to a crystal that really has none."], "caution": "Some of these results are doubtful; see the notes after them.", "structure": {"cell": {"a": 8.867, "b": 15.355, "c": 8.867, "beta": 109.5}, "sites": [["Cs", "4i", 0.25, 0, 0.7508], ["Cs", "8j", 0.2502, 0.1666, 0.2503], ["Br", "2a", 0, 0, 0], ["Br", "4g", 0, 0.3325, 0], ["Br", "4h", 0, 0.1665, 0.5]], "relaxed_in": "r²SCAN+rVV10", "starting_structure": "a calculated one from the Alexandria database"}, "values": {"refractive_index_at_long_wavelengths": 1.95, "electronic_permittivity": 3.8, "refractive_index_at_589_nm": 1.26, "refractive_index_at_589_nm_by_polarisation": {"at 24° from a": 1.19, "along b": 1.22, "at 44° from c": 1.36}, "birefringence_at_long_wavelengths": 0.043, "birefringence_at_589_nm": 0.169, "abbe_number": null, "onset_of_direct_absorption_at_1_per_μm_eV": 0.8, "onset_above_band_gap_eV": 0.2, "onset_of_direct_absorption_at_10_per_μm_eV": 0.89, "direct_absorption_at_589_nm_per_μm": 3.7, "efficiency_of_an_ideal_solar_cell_0.5_μm_thick_by_direct_absorption_percent": 12.9}, "ground_state": {"method": "r²SCAN+rVV10", "program": "dft", "energy_above_hull_meV_per_atom": 54, "magnetic_order": "antiferromagnetic"}, "notes_on_the_results": {"notes": ["The least direct gap is 0.80 eV, as in HSE06. The band gap in HSE06 is 0.61 eV, and without phonons nothing is absorbed between the two.", "The transition across r²SCAN+rVV10's least direct gap is weak: its Kane energy 2|p|²/m is 0.50 eV, as a mean over polarisations. No transition at that point up to 3.0 eV higher has a mean Kane energy of 1 eV.", "The polarisations' onsets lie close together: their spread, from where one reaches 1 per μm to where all do, is 0.06 eV.", "Up to 8 eV, the mean ε₂, smoothed by 0.1 eV, has peaks of 2.9 at 0.9 eV, 2.9 at 1.5 eV and 2.3 at 7.3 eV.", "Light of 589 nm lies above the direct gap, so the index there is the real part of a complex one, which we haven't tested and which can change fast with the wavelength. The mean index rises by 0.1770 from 656 to 486 nm, for an Abbe number of 1.5, which doesn't count, since the crystal absorbs at or near those wavelengths.", "The mean indices, the absorption, its onsets and the efficiency are from n and k averaged over the three principal polarisations, whose permittivities are the eigenvalues of the complex tensor. The electronic permittivity is the mean of those eigenvalues in the static limit, and so needn't be the mean index squared. At 589 nm the three polarisations have indices of 1.19, 1.22 and 1.36, and coefficients 4πk/λ of 3.4, 3.3 and 4.3 per μm. Where the polarisations differ much, a real film or powder can be far from their mean, depending on its grains' size and orientation.", "Sunlight (AM1.5G) offers 62.0 mA/cm² above the band gap of 0.61 eV, of which a film 500 nm thick on a mirror, with no reflection at its front, absorbs 42.7 by direct transitions. With only the radiative loss of a perfect absorber with that gap, a film's efficiency would be 12.9%.", "The remaining notes are on the crystal's structure and ground state.", "Each spin is spread over several atoms or lies between them. The spin density's absolute value adds up to 0.94 μB per formula unit, and the moments within atomic spheres, without their signs, to 0.11. The state that counts as parallel spins has a net moment of 1.00 μB per formula unit."]}, "run_times": {"this_property": ["HSE06 single point with band energies (22 atoms, 4 k-points, bands at 4 k-points, spin-polarised): 99 s on 32 vCPUs (Intel Xeon).", "r²SCAN+rVV10 single point with independent-particle optics (22 atoms, 45 k-points, 182 empty bands, k·p interpolation between the k-points, spin-polarised): 93 min on 16 vCPUs (Intel Xeon).", "r²SCAN+rVV10 single point with independent-particle optics (22 atoms, 45 k-points, 1 k-point for the optics, 44 empty bands, spin-polarised): 11 min on 4 vCPUs (Intel Xeon).", "Together these used 27 vCPU-hours."]}}